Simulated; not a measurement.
{"formula": "Ba4Zr3S10", "space_group": "I4/mmm", "property": "Seebeck coefficient against doping and temperature", "of": {"carriers": "electrons"}, "method": {"name": "Boltzmann equation at a constant relaxation time, on r²SCAN's bands with spin–orbit coupling and without rVV10", "program": "The DFT code and BoltzTraP2 26.3.1", "known_error": "In our tests on 18 doped crystals with gaps under 1 eV in r²SCAN, it missed 76 measured coefficients by 24 μV/K in the median, and nine in ten by under 100. Our checks add no k-points between the lines that a note describes, so a value can occasionally be off by several times what they show, above all where many bands cross near an edge, as in a supercell."}, "notes": ["Each mass is that of one parabolic band with as many electrons and the same conductivity or Seebeck coefficient. Those are of the electrons alone, and count the undoped crystal's own among them.", "While one sign of carrier conducts, the coefficient depends on how the relaxation time changes with energy, and not on its length. The second set of values has scattering in proportion to the density of states, which in doped crystals missed measurements by more, nearly always falling short, and sometimes had the wrong sign.", "The highest power factor is sought among the dopings of 10¹⁷ to 10²¹ per cm³ that give the coefficient the carriers' own sign, and leave the Fermi level within 0.5 eV of the gap.", "Doping only moves the Fermi level in the static crystal's bands, which is crude at 10²¹ per cm³. Phonon drag and polarons are left out, and whether the crystal can be so doped or so heated isn't calculated."], "caution": "Some of these results are doubtful; see the notes after them.", "structure": {"cell": {"a": 5.001, "c": 35.61}, "sites": [["Ba", "4e", 0, 0, 0.3001], ["Ba", "4e", 0, 0, 0.4322], ["Zr", "2a", 0, 0, 0], ["Zr", "4e", 0, 0, 0.143], ["S", "4c", 0, 0.5, 0], ["S", "4e", 0, 0, 0.0705], ["S", "4e", 0, 0, 0.2132], ["S", "8g", 0, 0.5, 0.1392]], "relaxed_in": "r²SCAN+rVV10", "starting_structure": "a calculated one from the Materials Project"}, "values": {"net_doping_per_cm3": [1e+18, 1e+19, 1e+20, 1e+21], "seebeck_coefficient_microvolt_per_K": {"300 K": [-440, -243, -66, null], "600 K": [-504, -309, -122, null], "900 K": [-367, -343, -163, null]}, "seebeck_coefficient_with_scattering_by_density_of_states_microvolt_per_K": {"300 K": [-426, -231, -56, null], "600 K": [-487, -290, -97, null], "900 K": [-432, -321, -129, null]}, "seebeck_coefficient_by_axis_microvolt_per_K": {"a": {"300 K": [-440, -243, -66, null], "600 K": [-504, -309, -122, null], "900 K": [-372, -344, -162, null]}, "c": {"300 K": [-339, -138, 55, null], "600 K": [null, -261, -409, null], "900 K": [null, null, -646, null]}}, "conductivity_over_relaxation_time_1e18_per_ohm_m_s": {"300 K": [0.093, 0.92, 8.6, null], "600 K": [0.089, 0.87, 8.3, null], "900 K": [0.23, 0.86, 7.9, null]}, "conductivity_over_relaxation_time_by_axis_1e18_per_ohm_m_s": {"a": {"300 K": [0.14, 1.4, 13, null], "600 K": [0.13, 1.3, 12, null], "900 K": [0.34, 1.3, 12, null]}, "c": {"300 K": [0.00011, 0.00083, 0.0011, null], "600 K": [8.7e-05, 0.00041, 0.0019, null], "900 K": [null, 0.0021, 0.018, null]}}, "undoped_seebeck_coefficient_microvolt_per_K": {"600 K": -487, "900 K": -328}, "undoped_seebeck_coefficient_with_scattering_by_density_of_states_microvolt_per_K": {"600 K": -659, "900 K": -446}, "undoped_seebeck_coefficient_by_axis_microvolt_per_K": {"a": {"600 K": -504, "900 K": -337}, "c": {"600 K": null, "900 K": null}}, "undoped_conductivity_over_relaxation_time_1e18_per_ohm_m_s": {"600 K": 0.01, "900 K": 0.19}, "undoped_conductivity_over_relaxation_time_by_axis_1e18_per_ohm_m_s": {"a": {"600 K": 0.016, "900 K": 0.28}, "c": {"600 K": null, "900 K": null}}, "undoped_carriers_of_each_sign_per_cm3": {"600 K": 1e+17, "900 K": 1.9e+18}, "fermi_level_above_the_conduction_band_bottom_eV": {"300 K": [-0.07, -0.01, 0.11, null], "600 K": [-0.19, -0.07, 0.1, null], "900 K": [-0.26, -0.14, 0.07, null]}, "conductivity_mass_in_electron_masses": {"300 K": [0.3, 0.31, 0.33, null], "600 K": [0.32, 0.32, 0.34, null], "900 K": [0.34, 0.34, 0.36, null]}, "seebeck_mass_in_electron_masses": {"300 K": [0.66, 0.64, 0.49, null], "600 K": [0.56, 0.55, 0.5, null], "900 K": [0.52, 0.52, 0.49, null]}, "highest_power_factor_over_relaxation_time_1e10_W_per_m_K2_s": {"300 K": 6.4, "600 K": 13, "900 K": 21}, "doping_at_that_power_factor_per_cm3": {"300 K": 3e+19, "600 K": 6e+19, "900 K": 1e+20}, "seebeck_coefficient_at_that_power_factor_microvolt_per_K": {"300 K": -166, "600 K": -162, "900 K": -157}, "gap_of_these_bands_eV": 0.74}, "ground_state": {"method": "r²SCAN+rVV10", "program": "dft", "energy_above_hull_meV_per_atom": 13, "magnetic_order": "none"}, "notes_on_the_results": {"notes": ["The undoped crystal's own electrons and holes change the coefficient by 10 μV/K or more up to 10¹⁸ per cm³ at 900 K, and the second set's often at heavier doping and lower temperature too. Those values hang on the gap, and on giving electrons and holes the same relaxation time. r²SCAN usually makes a gap too narrow. HSE06 gives these bands a gap of 1.18 eV.", "The bands have a gap of 0.74 eV, against a gap of 0.74 eV without spin–orbit coupling.", "The sums count the calculated bands' states within 1.2 eV of the band edges, with BoltzTraP2's limit on the Fermi function's argument (fd._FD_XMAX) set to 60. For the second set, our script finds the mean squared velocity at each energy in bins of 0.005 meV, on up to eight randomly shifted k-meshes.", "BoltzTraP2 interpolated the bands from 396 k-points that symmetry leaves distinct, and misses further points near the edges by about 1 meV. The crystal's lattice planes lie up to 17.8 Å apart, so each k-point near a band edge was put on a line of 16 across the zone, at right angles to those planes. As a check, the sums were repeated with lines of half as many, and with a Fourier series that is smoother from one line to the next, each time with other random shifts. That changes the given tables of Seebeck coefficients and conductivities by 5% or less, with a coefficient's size taken as at least 86 μV/K and at most 500. Any that it changes by over 5%, or doesn't give, is null, as is an axis's coefficient wherever its conductivity is. So is any mass or power factor that rests on one, or itself changes by over 10%, or whose best doping isn't settled.", "The undoped values hang on the gap, and the coefficient above all on the assumption that electrons and holes have the same relaxation time. At 300 K so few carriers cross the gap that they aren't given.", "A Seebeck coefficient is also null where the Fermi level would lie over 0.5 eV beyond the gap, which wasn't calculated.", "The values without an axis are for grains of all orientations side by side. It can conduct under 5% as well along c as it does at best, so the coefficient there is of little use, and a few carriers of the other sign can set it.", "The remaining notes are on the crystal's structure and ground state.", "At its size, the gap in r²SCAN+rVV10 is typically 20 to 40% too narrow, by our tests, and can be under half the real one."]}, "run_times": {"this_property": ["r²SCAN single point, 2 runs (17 atoms): 8 s (25 k-points) and 24 s (128 k-points) on 4 vCPUs (AMD EPYC).", "r²SCAN single point with band energies (17 atoms, 49 k-points, bands at 44 k-points): 10 s on 16 vCPUs (AMD EPYC).", "r²SCAN single point with band energies (17 atoms, 49 k-points, bands at 7 k-points): 18 s on 4 vCPUs (AMD EPYC).", "r²SCAN+SOC single point with band energies, 5 runs (17 atoms, 49 k-points): from 25 s (bands at 21 k-points) to 3.2 min (bands at 138 k-points) on 16 vCPUs, summing to 8.1 min.", "BoltzTraP2, band interpolation and Boltzmann transport, 3 runs (17 atoms, 15 bands): from 11 s (218 irreducible k-points) to 17 s (396 irreducible k-points) on 4 vCPUs (AMD EPYC), summing to 44 s.", "Together these used 2.3 vCPU-hours."]}}